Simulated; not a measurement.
{"formula": "Y2ZnS4", "space_group": "Pnma", "property": "point defect", "of": {"defect": "Li on Zn's site"}, "method": {"name": "DD-RSH-CAM supercell at one k-point, with the atoms held where r²SCAN left them after a search in PBEsol, and corrected for its size", "program": "VASP 6.6.1, with our DFT code for the band gap and the permittivities, and pydefect 0.10.1 for the correction", "known_error": "Four deep acceptors' levels were 0.4 to 1.2 eV deeper than measured."}, "notes": ["Charges from +1 to −1 were calculated, in a supercell of 56 atoms whose images lie 10.1 Å apart. There, at one mean-value k-point, away from Γ, VASP relaxed ten defect structures with PBEsol, and then, with r²SCAN, the best at each charge that the defect held. A relaxation stops, often at its first step in the second functional, once it is predicted to gain under 4 meV more in the first or 8 meV in the second, and that gain is counted. One that runs out of steps may have up to 50 meV left. The size correction (after Kumagai and Oba) uses a static permittivity of 11.8 to 14.0 by axis.", "This Li has no valence electron left to give once the defect's charge is −1, so at +1 the further holes are on the host's atoms. Only the nearest neighbours are listed, so longer bonds may be left out.", "The remaining notes are on the crystal's structure and ground state.", "The gap in r²SCAN is typically 20 to 30% too narrow, by our tests."], "caution": "Some of these results are doubtful; see the notes after them.", "structure": {"cell": {"a": 13.518, "b": 7.892, "c": 6.306}, "sites": [["Y", "4a", 0, 0, 0], ["Y", "4c", 0.2336, 0.25, 0.4947], ["Zn", "4c", 0.4081, 0.25, 0.912], ["S", "4c", 0.0687, 0.25, 0.7414], ["S", "4c", 0.4096, 0.25, 0.2738], ["S", "8d", 0.1679, 0.5158, 0.2463]], "relaxed_in": "r²SCAN", "starting_structure": "a calculated one from the Materials Project"}, "values": {"host_band_gap_eV": 3.97, "stable_charges": [1, -1], "further_charges_may_be_stable": true, "transition_levels": [{"charges": "+1/-1", "above_valence_band_eV": 0.59, "below_conduction_band_eV": 3.38}]}, "ground_state": {"method": "r²SCAN", "program": "our DFT code", "energy_above_hull_meV_per_atom": 17, "magnetic_order": "none"}, "notes_on_the_results": {"notes": ["VASP then ran DD-RSH-CAM on three of the defect's structures and on the perfect cell, with the atoms held. Those are the states that were stable in r²SCAN or might become so, and the hybrid hasn't tested any other charge. The valence-band top is the perfect cell's highest level, moved by r²SCAN's step from its k-point to the true top, and the gap of 4.0 eV is DD-RSH-CAM's by our DFT code. DD-RSH-CAM's share of exact exchange falls from 100% at short range to 18% at long range, which is the inverse of the crystal's electronic permittivity, and is half way between at 0.4 Å.", "As the Fermi level rises through the gap, the defect's charge goes from +1 to −1. (+1/−1) lies 0.59 eV above the valence-band top and 3.38 eV below the conduction-band bottom. It takes more than one electron at once, but there the charge 0 lies 0.03 eV higher, so near that a negative U isn't shown.", "Counting from the valence-band top, the study from r²SCAN's energies, in HSE06's gap of 3.4 eV, has (0/−1) at 0.44 eV. That puts (0/−1) 2.95 eV below HSE06's conduction-band bottom. That study's energy at a charge of 0 isn't plain r²SCAN's, whose self-interaction tends to spread a carrier. The trapped hole's energy is taken from its orbital, as calculated in the same structure without that carrier.", "At a charge of −1, it has 4 S at 2.35 to 2.46 Å, where Zn had 4 S at 2.28 to 2.38 Å. At a charge of +1, it has 3 S at 2.35 to 2.43 Å, where Zn had 4 S at 2.28 to 2.38 Å (of which 1 S is now 3.22 Å away), and lies 1.4 Å off the site, and 2 S atoms have moved 0.8 to 1.0 Å off their sites, and two S have formed a bond of 2.13 Å.", "With self-interaction taken out, the study in r²SCAN traps a hole 0.44 eV from the valence-band top, at a charge of 0. Methods can differ by half an eV or more on such a carrier, even on one structure.", "No starting structure put a second hole into the first one's distortion, so a state with two may lie lower than any here, which would deepen its level or add one.", "The remaining notes are on the crystal's structure and ground state.", "Learned potentials relaxed some other structures of this formula and put them higher, and DFT didn't calculate them, so one may still be lower."]}, "run_times": {"this_property": ["Our DFT code, r²SCAN DFPT permittivity and Born charges with their ground state (28 atoms, 24 k-points, further k-points of its own for the field's response): 3.4 min on 16 vCPUs (AMD EPYC).", "Our DFT code, RPA@r²SCAN dielectric matrix at one q-point with its ground state (28 atoms, 2 k-points, 2,806 empty bands, 100 eV screening cutoff): 2.6 min on 16 vCPUs (AMD EPYC).", "Our DFT code, DD-RSH-CAM single point (28 atoms, 18 k-points): 2.6 min on 32 vCPUs (Intel Xeon).", "Our DFT code, r²SCAN single point (28 atoms, 18 k-points): 12 s on 4 vCPUs (AMD EPYC 9R45).", "Our DFT code, HSE06 single point (28 atoms, 18 k-points): 1.9 min on 32 vCPUs (AMD EPYC).", "Our DFT code, r²SCAN single point with band energies (28 atoms, 32 k-points, bands at 4 k-points): 35 s on 4 vCPUs (Intel Xeon 6975P-C).", "Our DFT code, r²SCAN DFPT Γ-point phonons, permittivity and Born charges with their ground state (28 atoms, 24 k-points, further k-points of its own for the field's response): 6.5 min on 16 vCPUs (AMD EPYC).", "pydefect, finite-size charge corrections, 18 runs: 2 to 3 s each on 4 vCPUs, summing to 40 s.", "Its runs, timed or not, include those on the perfect crystal, and the semilocal search for the defect's structures."]}}